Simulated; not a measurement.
{"what": "the Hf 4f and O 1s XPS lines at a defect", "defect": "a vacancy of O", "place": "4.2 Å into the amorphous HfO₂ from interface 1, monolayer MoS₂ under amorphous HfO₂", "stack": "amorphous HfO₂ on monolayer MoS₂", "series": ["XPS lines: the O vacancy in a stack of amorphous HfO₂ on monolayer MoS₂, by its depth at interface 1, monolayer MoS₂ under amorphous HfO₂", "XPS lines: the vacancy at site 129 in a stack of amorphous HfO₂ on monolayer MoS₂, and in stacks of the same bonding, by the sheet's metal"], "model": "The clean cell has 198 atoms and is 12.7 × 11.0 Å in the plane. It repeats 6 Å of monolayer MoS₂ and 13 Å of amorphous HfO₂, with no vacuum. The periodic stack alternates unstrained monolayer MoS₂ with amorphous HfO₂, whose outermost O atoms are 11 Å apart, across van der Waals gaps. One S atom has a weak bond of 2.9 Å to an exposed Hf. The oxide's faces have 2.9 hydroxyl groups per nm². The oxide was melted and quenched alone, between flat walls, on the learned potential NEP89, and then annealed on the learned potential PET-MAD, while a restraint kept the film from polarising along the normal. This one was chosen from 8 that r²SCAN+rVV10 relaxed, by their energies, gaps, built-in fields and odd coordinations. r²SCAN+rVV10 aged it by keeping whichever of 252 local disturbances lowered it without ordering the glass further, and relaxed its atoms and its period. It is one model of many possible local structures.", "method": "XPS binding energies by ΔSCF in VASP 6.6.1, with plane waves to 420 eV and PAW potentials, in the screened hybrid HSE06, the meta-GGA r²SCAN and the GGA PBEsol, each self-consistent. A binding energy is the total energy with one core electron taken from one atom, less the ground state's, with the atoms held. The valence electrons relax about the hole. The hole is spherical and has no spin, and the other core electrons are frozen, so there are no multiplets, spin–orbit splittings, satellites or widths. The structures were relaxed beforehand in our DFT code's HSE06 with D3(BJ). The runs have the one k-point (¼, ¼, ¼). The electron leaves the cell, and the hole's periodic images are removed by this study's own solution of Komsa and Pasquarello's model, with the layers' calculated optical permittivities. That leaves a lone hole at its nearest interface, with the thick layer on each side going on for ever, and with any layer of under 8.5 Å between them as it is. No layer has free carriers. That model has 0.9 Å of vacuum on each side of the monolayer, which best fitted the calculated potential about holes in such stacks. The defect has the lowest form that a search found near its site, from starts that were built by rule or proposed by learned potentials. It's named as it was built, and its bonds show what it became. Only a few of the added and near atoms have a hole. Most near ones were picked for a bond to an added atom or for the largest change of their potential in our DFT code, so they aren't typical. Each charge has the spin that a search for lower electronic states found in our DFT code, and keeps it with the hole. Of the charges that stayed at the defect, those given are up to three that HSE06 has lowest as the Fermi level crosses the gap of monolayer MoS₂, with the one at its top, and the neutral one of a bare O vacancy. None under −4 was tried, and those over +4 only for some impurities and added protons. The defect's own images are removed by that model too, with static permittivities, and its cell is lined up with the clean stack at the far atoms. The PAW files are H, Hf_sv_GW, Mo_sv, O and S_GW. VASP's warning from BRMIX comes once, as a charged cell's run starts from neutral atoms' densities, and is harmless there. Where mixing didn't settle, a run went on by direct minimisation, and any error from FEXCP is that first try's.", "known_errors": "Against measurements, this study's HSE06 values (r²SCAN's at metals) were off on average by 0.32 eV (28.4%) in 55 shifts of atoms at interfaces or defects (with the right sign in 50 of the 51 of 0.3 eV or more), 0.33 eV (12.1%) in 16 shifts between layers (with the right sign in 16 of the 16 of 0.3 eV or more) and 0.42 eV (42% of a typical shift of 1 eV) in 38 lines counted from another element's or from a metal's Fermi level. Our marks are 25% with nine right signs in ten for each of the first two groups, and 0.5 eV for the third. By those, the first misses. Without GeO₂'s values, whose miss led us to change Ge's PAW file, the first group was 0.29 eV (26.6%) off, and the first misses. 49 more measured values have no calculated one. A measured peak's assignment to a bonding is itself often inferred, and some were measured on another shell, as Ga's and Ge's 3d. Of the shifts in the first two groups, O's 12 were 0.50 eV (32.1%) off. As a test of the frozen core, HSE06's shifts between gas molecules were set against all-electron ΔSCF in PySCF: Hf 4f was, on average over 3 shifts, 0.29 eV (21%) too large; O 1s was, on average over 15 shifts, 0.02 eV (1%) off. In r²SCAN, a cell of twice the area moved six shifts in three clean stacks by up to 0.04 eV (4% of a shift of 1 eV), and a 4 × 4 mesh of k-points by up to 0.01. A shift between two layers includes this model's interface dipole. Its error can only be judged from the band offsets, which have the functional's own error too. Over this study's defects the size checks average 0.02, 0.03 and 0.07 eV at charges 0, ±1 and ±2 (about 9, 3 and 6% of the initial-state changes), though far-reaching forms have none. At ±3 and ±4, where few have one, the correction for the defect's images averages 0.4 eV (25%). No higher charge has one, so those are the least sure. ", "notes": ["No value is given where the far atoms' levels don't move as a lone hole would move them, so that its images can't be removed. That is so in PBEsol for Hf86 in charge 0."], "conventions": "A shift is positive where the binding energy is higher, and counts from a layer's mean line in the clean stack: Hf 4f and O 1s from that of the amorphous HfO₂. A mean line is that of the layer's regular inner atoms, with their mean initial state and the mean screening of up to three of them. A shift's initial-state part is that of the core's Kohn–Sham level in the ground state, and its final-state part is the rest, which comes from how the hole is screened. Each binding energy is calculated as a difference from the same line in a gas, and put on an absolute scale by the measured O 1s at 539.9 eV in H₂O (as given in Huang, J. Chem. Theory Comput., 20, 7990, 2024). A shift uses no measured value. The valence edge of monolayer MoS₂ is the lone sheet's, at the layer's middle in the clean stack, in each functional's own bands, and a crystal's includes spin–orbit coupling. Its distance from this cell's last filled level is our DFT code's, with r²SCAN's for PBEsol. A measurement from the Fermi level is higher by that level's height over the edge. An IAO charge is an atom's charge in our DFT code's intrinsic atomic orbitals, in HSE06, without the hole. Atoms keep their numbers in the clean stack. A depth counts from the plane that divides two layers, which an interface's own atoms can lie on either side of. Interface 1 is monolayer MoS₂ under amorphous HfO₂. Interface 2 is monolayer MoS₂ over amorphous HfO₂. Added atoms follow the last. A change is an atom's binding energy with the defect, less its own in the clean stack. Places in Å count from the defect's centre, with z across the layers. In the model of the images the defect is three Gaussian charges of either sign, at that centre and 4 Å above and below it, which add up to its own and are fitted to the far atoms' levels. A size check is what a cell of twice the area, relaxed again, would add to a line's initial-state part, going by the potential at that atom in our DFT code's HSE06. The values don't include it.", "mean_lines_of_the_clean_stack": [{"line": "Hf 4f", "layer": "amorphous HfO₂", "inner_atoms": 26, "of_which_a_hole_counts_in_the_mean": 3, "shift_eV": "the zero", "Hf 4f binding energy from the valence edge of monolayer MoS₂, less that of gaseous HfF₄ from the vacuum, eV": {"HSE06": -10.77, "r²SCAN": -10.34, "PBEsol": -10.14}, "standard_deviation_of_their_initial_state_shifts_in_PBEsol_eV": 0.25, "slope_of_the_layer's_initial_state_shifts_along_z_in_PBEsol_eV_per_nm": 0.07, "part of the line that is screening by the other layers, in the continuum model, eV": 0.0}, {"line": "O 1s", "layer": "amorphous HfO₂", "inner_atoms": 63, "of_which_a_hole_counts_in_the_mean": 3, "shift_eV": "the zero", "O 1s binding energy from the valence edge of monolayer MoS₂, eV": {"HSE06": 528.33, "r²SCAN": 528.68, "PBEsol": 529.02}, "standard_deviation_of_their_initial_state_shifts_in_PBEsol_eV": 0.26, "slope_of_the_layer's_initial_state_shifts_along_z_in_PBEsol_eV_per_nm": 0.07, "part of the line that is screening by the other layers, in the continuum model, eV": 0.0}], "the_same_atoms_in_the_clean_stack": [{"atom": "Hf86", "place": "5.7 Å into the amorphous HfO₂ from interface 1", "bonds_angstrom": {"O130": 1.922, "O129": 2.018, "O145": 2.063, "O118": 2.082, "O105": 2.088, "O116": 2.423}, "iao_charge": 1.51, "Hf 4f shift, eV": {"HSE06": -0.3, "r²SCAN": -0.29, "PBEsol": -0.27}, "parts_of_PBEsol's_shift_eV": {"initial_state": -0.33, "final_state": 0.06}}, {"atom": "O106", "place": "4.8 Å into the amorphous HfO₂ from interface 2", "bonds_angstrom": {"Hf55": 2.037, "Hf50": 2.056, "Hf87": 2.077}, "bond_angles_degrees": [105, 110, 138], "iao_charge": -0.75, "O 1s shift, eV": {"HSE06": 0.26, "r²SCAN": 0.28, "PBEsol": 0.24}, "parts_of_PBEsol's_shift_eV": {"initial_state": 0.19, "final_state": 0.05}}, {"atom": "O166", "place": "3.1 Å into the amorphous HfO₂ from interface 1", "bonds_angstrom": {"Hf83": 1.987, "Hf75": 1.988, "Hf69": 2.337}, "bond_angles_degrees": [92, 106, 137], "iao_charge": -0.76, "O 1s shift, eV": {"HSE06": -0.22, "r²SCAN": -0.19, "PBEsol": -0.18}, "parts_of_PBEsol's_shift_eV": {"initial_state": -0.17, "final_state": -0.01}}], "with_the_defect": [{"charge": "+2", "net_spin_moment_mu_B": 0, "Fermi levels at which our DFT code's HSE06 has it lowest of the charges that stayed at the defect, in eV over the valence edge of monolayer MoS₂ where that layer comes nearest, in a gap of 2.12 eV": [0.0, 2.12], "place": "4.2 Å into the amorphous HfO₂ from interface 1", "new_bonds_angstrom": {"Hf86–O106": 2.39, "Hf93–O130": 2.73}, "atoms_with_a_hole": [{"atom": "Hf86", "which": "2.5 Å from the defect's centre", "place": "6.1 Å into the amorphous HfO₂ from interface 1", "bonds_angstrom": {"O130": 1.924, "O118": 2.03, "O145": 2.031, "O105": 2.043, "O116": 2.378, "O106": 2.393}, "iao_charge": 1.54, "Hf 4f shift, eV": {"HSE06": 0.55, "r²SCAN": 0.51, "PBEsol": 0.48}, "parts_of_PBEsol's_shift_eV": {"initial_state": 0.48, "final_state": 0.0}, "change_eV": {"HSE06": 0.85, "r²SCAN": 0.8, "PBEsol": 0.75}, "parts_of_PBEsol's_change_eV": {"initial_state": 0.81, "final_state": -0.06}, "size_check_eV": -0.01}, {"atom": "O106", "which": "4.6 Å from the defect's centre", "place": "5.1 Å into the amorphous HfO₂ from interface 2", "bonds_angstrom": {"Hf55": 2.086, "Hf50": 2.11, "Hf87": 2.354, "Hf86": 2.393}, "iao_charge": -0.8, "O 1s shift, eV": {"HSE06": 0.84, "r²SCAN": 0.83, "PBEsol": 0.76}, "parts_of_PBEsol's_shift_eV": {"initial_state": 0.86, "final_state": -0.1}, "change_eV": {"HSE06": 0.58, "r²SCAN": 0.55, "PBEsol": 0.52}, "parts_of_PBEsol's_change_eV": {"initial_state": 0.67, "final_state": -0.15}, "size_check_eV": 0.03}, {"atom": "O166", "which": "1.8 Å from the defect's centre", "place": "3.3 Å into the amorphous HfO₂ from interface 1", "bonds_angstrom": {"Hf83": 2.019, "Hf69": 2.074, "Hf75": 2.134}, "bond_angles_degrees": [94, 121, 145], "iao_charge": -0.76, "O 1s shift, eV": {"HSE06": 1.03, "r²SCAN": 1.0, "PBEsol": 0.95}, "parts_of_PBEsol's_shift_eV": {"initial_state": 0.96, "final_state": -0.01}, "change_eV": {"HSE06": 1.25, "r²SCAN": 1.2, "PBEsol": 1.13}, "parts_of_PBEsol's_change_eV": {"initial_state": 1.13, "final_state": 0.0}, "size_check_eV": 0.02}], "near_atoms_angstrom": {"O166": [-1.37, 0.77, -0.84], "Hf69": [-0.05, 0.19, -2.33], "Hf83": [-2.14, 0.3, 0.97], "O105": [2.25, -0.63, 0.43], "O145": [-1.01, -0.82, 2.06], "Hf86": [0.98, -1.2, 1.93], "O116": [0.0, -2.79, 0.46], "O124": [1.91, 0.78, -2.05], "O108": [-1.4, 2.11, 1.74], "O148": [-2.71, -1.5, 0.02], "O190": [-1.26, -1.54, -2.38], "O130": [1.49, 0.5, 2.67], "O95": [-0.09, 3.06, -0.74], "O178": [1.16, -1.55, -2.57], "Hf73": [2.75, -1.1, -1.45], "Hf63": [0.08, -3.06, -1.68], "O110": [2.71, 2.31, 0.21], "O106": [0.53, -1.95, 4.15]}, "PBEsol's initial-state changes of the near atoms' lines, with no hole, eV": {"O166 1s": 1.13, "Hf69 4f": 0.57, "Hf83 4f": 0.62, "O105 1s": 0.61, "O145 1s": 0.91, "Hf86 4f": 0.81, "O116 1s": 0.25, "O124 1s": 0.49, "O108 1s": 0.38, "O148 1s": 0.45, "O190 1s": 0.46, "O130 1s": 0.37, "O95 1s": 0.36, "O178 1s": 0.49, "Hf73 4f": 0.38, "Hf63 4f": 0.31, "O110 1s": 0.3}}, {"charge": "0", "net_spin_moment_mu_B": 0, "Fermi levels at which our DFT code's HSE06 has it lowest of the charges that stayed at the defect, in eV over the valence edge of monolayer MoS₂ where that layer comes nearest, in a gap of 2.12 eV": "none", "place": "4.2 Å into the amorphous HfO₂ from interface 1", "new_bonds_angstrom": {"Hf52–O143": 2.39, "Hf58–O159": 2.44, "Hf93–O130": 2.62}, "atoms_with_a_hole": [{"atom": "Hf86", "which": "2.0 Å from the defect's centre", "place": "5.5 Å into the amorphous HfO₂ from interface 1", "bonds_angstrom": {"O130": 1.998, "O118": 2.053, "O145": 2.068, "O105": 2.076, "O116": 2.285, "Hf69": 3.787}, "iao_charge": 1.25, "Hf 4f shift, eV": {"HSE06": -0.84, "r²SCAN": -0.8}, "change_eV": {"HSE06": -0.54, "r²SCAN": -0.51}}, {"atom": "O106", "which": "5.0 Å from the defect's centre", "place": "4.8 Å into the amorphous HfO₂ from interface 2", "bonds_angstrom": {"Hf55": 2.019, "Hf50": 2.047, "Hf87": 2.07}, "bond_angles_degrees": [105, 110, 139], "iao_charge": -0.74, "O 1s shift, eV": {"HSE06": 0.27, "r²SCAN": 0.28, "PBEsol": 0.25}, "parts_of_PBEsol's_shift_eV": {"initial_state": 0.21, "final_state": 0.04}, "change_eV": {"HSE06": 0.01, "r²SCAN": 0.0, "PBEsol": 0.01}, "parts_of_PBEsol's_change_eV": {"initial_state": 0.03, "final_state": -0.02}}, {"atom": "O166", "which": "2.1 Å from the defect's centre", "place": "3.3 Å into the amorphous HfO₂ from interface 1", "bonds_angstrom": {"Hf83": 1.967, "Hf75": 2.04, "Hf69": 2.202}, "bond_angles_degrees": [94, 126, 135], "iao_charge": -0.74, "O 1s shift, eV": {"HSE06": 0.14, "r²SCAN": 0.15, "PBEsol": 0.15}, "parts_of_PBEsol's_shift_eV": {"initial_state": 0.28, "final_state": -0.13}, "change_eV": {"HSE06": 0.36, "r²SCAN": 0.34, "PBEsol": 0.33}, "parts_of_PBEsol's_change_eV": {"initial_state": 0.45, "final_state": -0.12}}], "near_atoms_angstrom": {"Hf86": [1.0, -1.15, 1.32], "O166": [-1.71, 0.83, -0.86], "Hf69": [-0.02, 0.13, -2.09], "Hf83": [-2.11, 0.27, 0.98], "O145": [-0.9, -0.83, 2.07], "O130": [1.61, 0.41, 2.42], "O124": [1.97, 0.85, -2.08], "O116": [-0.09, -2.99, 0.54], "O190": [-1.25, -1.52, -2.32], "O105": [2.89, -0.81, 0.53], "O108": [-1.43, 2.1, 1.75], "O148": [-2.7, -1.54, 0.07], "O95": [-0.08, 3.02, -0.79], "Hf73": [2.73, -0.97, -1.46], "O178": [1.19, -1.51, -2.67], "Hf63": [0.14, -3.0, -1.63], "O110": [2.74, 2.34, 0.21], "O106": [0.38, -2.05, 4.52]}, "PBEsol's initial-state changes of the near atoms' lines, with no hole, eV": {"Hf86 4f": 0.2, "O166 1s": 0.45, "Hf69 4f": -0.13, "Hf83 4f": 0.08, "O145 1s": 0.28, "O130 1s": 0.11, "O124 1s": 0.11, "O116 1s": -0.13, "O190 1s": 0.05, "O105 1s": -0.07, "O108 1s": 0.05, "O148 1s": 0.06, "O95 1s": 0.04, "Hf73 4f": -0.25, "O178 1s": -0.16, "Hf63 4f": -0.08, "O110 1s": 0.03}}], "agreement_of_the_functionals_on_the_changes": {"margin": 0.1, "all methods": {"on_each_atom's_sign": {"agree": 5, "disagree": 0, "too_close_to_tell": 1}, "on_each_pair's_order": {"agree": 15, "disagree": 0}}, "r²SCAN against HSE06": {"on_each_atom's_sign": {"agree": 5, "disagree": 0, "too_close_to_tell": 1}, "on_each_pair's_order": {"agree": 15, "disagree": 0}, "mean_difference": -0.0217, "mean_absolute_difference_as_percent_of_the_mean_size": 5.3, "mean_absolute_difference_in_changes_between_atoms_as_percent_of_their_mean_size": 4.5}, "PBEsol against HSE06": {"on_each_atom's_sign": {"agree": 4, "disagree": 0, "too_close_to_tell": 1}, "on_each_pair's_order": {"agree": 10, "disagree": 0}, "mean_difference": -0.062, "mean_absolute_difference_as_percent_of_the_mean_size": 10.2, "mean_absolute_difference_in_changes_between_atoms_as_percent_of_their_mean_size": 10.4}}, "median minutes for one hole on 32 CPUs, with each functional starting from the last one's orbitals": {"PBEsol": 3.0, "r²SCAN": 4.5, "HSE06": 35.7}, "run_times": ["single points of the ground state in VASP, in PBEsol, then r²SCAN, then HSE06, 3 runs (197 to 198 atoms): 2,791 to 3,165 s each on 32 vCPUs (AMD EPYC).", "single points with a core hole in VASP, in PBEsol, then r²SCAN, then HSE06, 14 runs (197 to 198 atoms): 2,025 to 3,762 s each on 32 vCPUs (AMD EPYC, Intel Xeon)."]}